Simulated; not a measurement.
{"formula": "CsCO2N6", "space_group": "P2_1/c", "property": "band gap under pressure", "method": {"name": "r²SCAN, from cells of slightly less and more volume with the shape and atoms relaxed, at 0 K", "program": "dft", "known_error": "In our tests of r²SCAN on nine mostly stiff crystals without moments, the gap's dE/d ln V was on average 1.0 eV from the measured one and its dE/dP 7 meV per GPa, though a soft crystal's error per GPa can be many times that."}, "notes": ["The remaining notes are on the crystal's structure and ground state.", "The gap in r²SCAN is typically 20 to 30% too narrow, by our tests."], "caution": "Some of these results are doubtful; see the notes after them.", "structure": {"cell": {"a": 5.666, "b": 12.574, "c": 8.842, "beta": 92.12}, "sites": [["Cs", "4e", 0.2102, 0.1472, 0.0693], ["C", "4e", 0.4121, 0.5356, 0.0273], ["O", "4e", 0.3018, 0.607, 0.5653], ["O", "4e", 0.4869, 0.1666, 0.7416], ["N", "4e", 0.1071, 0.6411, 0.0308], ["N", "4e", 0.1776, 0.5706, 0.7892], ["N", "4e", 0.1979, 0.631, 0.1666], ["N", "4e", 0.2396, 0.5821, 0.9403], ["N", "4e", 0.3388, 0.6178, 0.7049], ["N", "4e", 0.3875, 0.5668, 0.169]], "relaxed_in": "r²SCAN", "starting_structure": "a measured one from the Crystallography Open Database"}, "values": {"gap_slope_with_pressure_meV_per_GPa": -23.2, "gap_slope_with_log_volume_eV": 0.28, "least_direct_gap_slope_with_log_volume_eV": 0.16, "hydrostatic_bulk_modulus_GPa": 12.2}, "ground_state": {"method": "r²SCAN", "program": "dft", "energy_above_hull_meV_per_atom": 679, "band_gap_eV": 3.46, "magnetic_order": "none"}, "notes_on_the_results": {"notes": ["With 2% less and more volume (steps of 0.02 in ln V), and the shape and atoms relaxed, the pressure changes by +0.25 and −0.24 GPa, which is a bulk modulus of 12.2 GPa. Each 1% of volume changes a by −0.18%, b by 0.66% and c by 0.52%, and the angles too.", "The r²SCAN gap changes by −5 meV when squeezed and by +6 meV when stretched, so dE/d ln V is 0.28 eV and dE/dP is −23.2 meV per GPa.", "The least direct gap changes by −3 meV when squeezed and by +4 meV when stretched, so its dE/d ln V is 0.16 eV and its dE/dP is −13.2 meV per GPa.", "A slope of under 1 eV in the volume is within the method's error, so even its sign is unsure."]}, "run_times": {"this_property": ["r²SCAN relaxation in a fixed cell, 9 runs (40 atoms, 60 k-points): from 30 s (5 steps) to 81 s (11 steps) on 16 vCPUs (AMD EPYC), summing to 7.5 min.", "r²SCAN single point with band energies, 3 runs (40 atoms, 16 k-points, bands at 35 k-points): 17 to 20 s each on 16 vCPUs (AMD EPYC), summing to 54 s.", "Together these used 2.2 vCPU-hours."]}}